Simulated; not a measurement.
{"formula": "Zr2VPdN", "space_group": "P4/mmm", "property": "magnetic ground state among collinear orders", "method": {"name": "r²SCAN", "program": "dft", "known_error": "On metals of V to Ni other than oxides and halides in our tests, it told rightly whether a magnet has a net moment or is an antiferromagnet in 82 of 96, made strong magnets' net moments 14% too large on average, and gave moments to 13 of 22 that have no magnetic order. Its competing phases and elements may have used any of our builds. Put on one zero, their energies agreed within 0.13 meV per atom in nine of ten, but about one magnetic run in fifty ended in another state."}, "notes": ["The moments are spins alone, and a site's is that within a sphere whose radius is about 0.4 of its atom's shortest bond.", "Plain r²SCAN's moments in the antiferromagnetic metals that we tested were about right where the measured ones are large, but 1 to 2 μB too high where those are about 2 μB or less. Plain r²SCAN also gives moments, small or large, to many metals that have no magnetic order."], "caution": "Some of these results are doubtful; see the notes after them.", "values": {"magnetic_order": "antiferromagnetic", "kind_of_order_is_decided_in_this_method": true, "net_moment_μB_per_formula_unit": 0.0, "site_moments_μB": {"V": [1.38, -1.38], "Pd": [0.04, -0.04]}, "list_of_orders": [{"order": "the ground state's order (spins opposed in all of the V–V pairs at 3.89 Å and none at 4.48 Å)", "energy_meV_per_magnetic_atom": -156}, {"order": "spins opposed in all of the V–V pairs at 3.89 Å and 1/4 at 4.48 Å", "energy_meV_per_magnetic_atom": -153}, {"order": "spins opposed in all of the V–V pairs at 3.89 Å and half at 4.48 Å", "energy_meV_per_magnetic_atom": -143}, {"order": "spins opposed in all of the V–V pairs at 3.89 Å and all at 4.48 Å", "energy_meV_per_magnetic_atom": -90}, {"order": "parallel spins (0.9 μB on V)", "energy_meV_per_magnetic_atom": 0}]}, "structure": {"cell": {"a": 4.466, "c": 3.938}, "sites": [["Zr", "2e", 0, 0.5, 0.5], ["V", "1a", 0, 0, 0], ["Pd", "1c", 0.5, 0.5, 0], ["N", "1b", 0, 0, 0.5]], "relaxed_in": "r²SCAN", "starting_structure": "a calculated one from the Alexandria database"}, "ground_state": {"method": "r²SCAN", "program": "dft", "energy_above_hull_meV_per_atom": 37}, "notes_on_the_results": {"notes": ["By their coarse meshes of k-points, the list's energies can be several meV off.", "Spins are opposed in all of the V–V pairs at 3.94 Å and in none at 4.47 Å. The spins form alternating (001) layers, 3.9 Å apart. The pairs that N bridges at over 140° are V–N–V at 3.94 Å (180°), all opposed.", "This is the lowest state found from eight collinear starts. The list's distances and energies, per V, are from rougher runs with fewer k-points, on the structure relaxed from parallel spins. With the two compared states relaxed and with the full k-points, this state lies 171 meV per V below parallel spins. The list leaves out further states, from +6.5 up."]}}